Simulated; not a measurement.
{"formula": "BaWO4", "space_group": "I4_1/a", "property": "the elastic constants, and the bulk, shear and Young's moduli", "method": {"name": "small strains, starting from the crystal as relaxed in vdW-DF3-opt2", "program": "VASP 6.6.1", "run_in": "vdW-DF3-opt2", "as_run": ["VASP strained the relaxed crystal, in vdW-DF3-opt2."], "in_general": "The cell is strained slightly along each independent direction, its atoms are relaxed, and the elastic constants are read from the stresses, in the ground state's own method and magnetic order. The moduli are Hill's means for a dense polycrystal at 0 K. They say how a perfect crystal gives at first, and nothing of when it yields or breaks. Our DFT code, VASP or ABINIT gives the forces and stresses, and our own scripts fit the constants to them. Outside our DFT code they also relax the atoms, and they correct VASP's stress for its cutoff."}, "notes": ["VASP strained the relaxed crystal, in vdW-DF3-opt2."], "values": {"bulk_modulus_in_GPa": 64, "shear_modulus_in_GPa": 26, "Young's_modulus_in_GPa": 69}, "structure": {"origin_choice": 2, "cell": {"a": 5.624, "c": 12.65}, "sites": [["Ba", "4a", 0, 0.25, 0.125], ["W", "4b", 0, 0.25, 0.625], ["O", "16f", 0.1279, 0.0181, 0.7043]], "relaxed_in": "vdW-DF3-opt2", "starting_structure": "a calculated one from the Materials Project"}, "notes_on_the_results": {"notes": ["Elastic constants in GPa (atoms relaxed under strains of about 1%, x along a and y in the plane of a and b): C₁₁ = 99.4, C₁₂ = 58.9, C₁₃ = 44.4, C₃₃ = 84.7, C₄₄ = 28.5, C₆₆ = 37.6, C₁₆ = −11.5.", "A polycrystal, by Hill's mean: bulk modulus 63.7 GPa, shear modulus 26.3 GPa, Young's modulus 69.4 GPa, Poisson's ratio 0.32."]}, "run_times": {"this_calculation": ["The learned potential PET-OMat, finite-difference Hessian to precondition DFT's relaxation, 5 runs (12 atoms): 8 to 13 s each on 4 vCPUs, summing to 58 s.", "VASP, vdW-DF3-opt2 relaxation in a fixed cell for the elastic constants, 5 runs (12 atoms, 5×5×5 k-mesh): from 2.1 min (2 steps) to 24 min (6 steps) on 16 vCPUs (Intel Xeon), summing to 59 min.", "Together these used 16 vCPU-hours."]}}